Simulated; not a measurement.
{"material": "amorphous SiO₂/largely crystalline HfO₂ with an oxide layer of Po, at 3.6×10¹⁴ cations/cm²", "family": "thinner and thicker dipole layers between amorphous silica and largely crystalline hafnia", "design": {"dopant": "Po", "codopant": null, "share": 50, "cations": 4}, "added_cations_1e14_per_cm2": {"Po": 3.63}, "method": "Learned potentials made this structure. NEP89 quenched the two films, and PET-MAD relaxed them, and then, with every mass set to 25 u, melted the middle of the stack at 5000 K, held it at 3200 K for 4.5 ps, cooled it to 1400 K in 9 ps and then to 100 K, and relaxed it. r²SCAN at 500 eV (PAW, Γ point, dipole correction) then relaxed it for up to 12 steps, towards 0.12 eV/Å. Atoms tagged 0 stayed where the potentials put them, and those tagged 2 moved as one body. The undoped stacks' and crystalline oxides' values were calculated beforehand in the DFT code, with the same PAW files. A threshold shift is the vacuum step of a blank, which is the same stack with a layer of HfO₂, less this stack's. The blank's layer has as many cations as this one. What HSE06 adds to the blank is taken from a blank with eight. No cell was tested for whether bonds still join the silica to the hafnia.", "check_against_measurements": "At this dose the method failed its check. With La, Al and Y, mean shifts from the blank were 0.165 V off, where predicting no shift gives 0.166, though the three came out in the measured order. From the stack with no layer, which wasn't the check's zero, they were 0.05 V off. The measured values were interpolated or scaled from other doses, and the other elements and quantities are unchecked at this one. No measured shift was compared for Po.", "limits": "There is no silicon channel, gate metal or fixed charge, and the layer was put at the interface by hand. The potentials have no explicit long-range electrostatics. PET-MAD's energies favour large dipoles more than r²SCAN's do, so it probably exaggerates differences between layers. The slab's free faces can set its gap. The melt's height is fixed by an assumed volume for each oxide, which the added thickness mostly repeats.", "note": "This is one small glass. Its step scatters from glass to glass by 0.6 to 1.2 V, depending on the layer, so only the mean of many is a prediction. A state's shares are as the DFT code divides it among the atoms, and another division would give other shares.", "zero_of_the_shifts": "The blank only adds HfO₂ to HfO₂, which should shift nothing, yet its vacuum step lies 0.21 ± 0.05 V from that of the stack with no layer, for an unknown cause. So the zero of these shifts is unsure by about that much, and those from the blank were mostly more negative than the measured ones.", "threshold_shift_of_all_cells_V": {"mean": -0.795, "standard_error": 0.072, "cells": 125, "mean_from_the_stack_with_no_layer": -0.567}, "r2SCAN": {"vacuum_step_hafnia_less_silica_eV": -2.644, "slab_gap_eV": 2.171, "highest_filled_state_shares": {"O": 0.95, "Si": 0.05, "Hf": 0.0, "Po": 0.0}, "lowest_empty_state_shares": {"O": 0.43, "Si": 0.0, "Hf": 0.05, "Po": 0.51}, "threshold_shift_V": 0.942, "largest_force_left_eV_per_angstrom": 0.345, "dopants": {"Po": {"effective_coordination_number": 3.04, "oxygen_bond_angstrom": 2.016, "share_of_its_oxygens_on_Si": 0.0, "share_of_its_oxygens_on_Hf": 0.83}}, "Si_O_Si_bridges": 46, "oxygens_on_one_Si": 5, "O_O_bonds": 0}, "structure_from_the_learned_potentials": {"cell_angstrom": [10.5, 10.5, 28.0], "elements": "O Si Si O O Si Si O O Si O O Si O O O O O Si O O O O O O O O O Si O O Si O O O Si Si O O O Si O O O Si O O Si O O Si Si Si O Si O O O O Si O O Si Si Si O Si Si O O O O O O Hf O Hf Hf O O O O Hf Hf O Hf O O O O O O Hf Hf O O Hf Hf O O Hf O O Hf Hf O O O O Hf Hf O O Hf O O Hf O O O O O Hf O O Hf O Hf O Hf O O O O Hf O O O Hf O O O O Hf Po O Po O O Po Po O O O O O", "tags": "011101000001011010001111010101010000000011110111101000111001010111011001112211222121221112221211221122122221111211211122121212111222221211221121111111111111", "positions_angstrom": [[0.079, 10.281, 7.649], [5.937, 1.732, 11.167], [6.8, 6.583, 9.986], [1.03, 3.559, 9.806], [1.404, 2.57, 7.446], [6.975, 3.596, 9.023], [5.028, 10.358, 7.014], [2.867, 2.865, 5.335], [10.083, 4.404, 7.669], [9.795, 4.608, 6.058], [2.537, 8.238, 8.418], [8.432, 3.255, 9.666], [1.362, 2.436, 5.824], [9.422, 9.162, 11.927], [3.607, 0.58, 13.732], [9.0, 10.304, 5.49], [6.187, 7.84, 9.212], [5.268, 10.115, 8.593], [1.043, 3.939, 8.245], [8.203, 4.44, 5.706], [8.864, 9.149, 9.302], [5.732, 6.292, 11.264], [9.957, 2.726, 11.804], [0.943, 8.961, 10.311], [4.459, 1.349, 6.71], [1.385, 9.765, 13.02], [0.972, 0.906, 5.434], [4.259, 8.419, 10.643], [0.024, 10.211, 6.012], [0.972, 4.83, 12.108], [4.045, 9.175, 6.481], [2.627, 9.899, 14.176], [6.815, 3.069, 7.49], [0.403, 8.743, 5.491], [2.076, 5.134, 7.851], [9.358, 0.05, 8.702], [3.682, 5.298, 8.072], [0.218, 3.483, 5.297], [10.279, 6.094, 5.608], [7.656, 1.917, 5.371], [4.23, 6.803, 10.792], [0.682, 7.374, 12.44], [8.217, 7.033, 10.705], [2.071, 2.493, 12.045], [0.621, 7.326, 6.231], [3.921, 5.678, 9.624], [3.471, 8.548, 14.515], [5.523, 9.377, 10.066], [6.908, 9.317, 11.053], [2.228, 7.192, 6.02], [0.543, 8.903, 11.909], [4.264, 2.882, 6.182], [7.805, 0.562, 6.236], [8.265, 0.832, 7.781], [8.878, 2.127, 10.729], [5.878, 2.815, 9.916], [6.881, 5.222, 9.106], [6.435, 10.212, 6.231], [4.238, 3.925, 7.439], [1.496, 6.256, 11.613], [4.31, 6.599, 7.319], [1.162, 6.463, 10.033], [3.308, 7.849, 7.029], [0.91, 3.378, 11.403], [1.143, 7.814, 9.117], [9.741, 1.002, 9.939], [7.058, 3.302, 5.919], [8.34, 8.678, 10.77], [3.073, 6.481, 11.882], [5.545, 3.432, 5.302], [0.199, 7.421, 7.815], [7.566, 1.556, 11.458], [10.074, 1.327, 16.762], [1.55, 4.943, 17.127], [4.125, 3.712, 21.177], [0.243, 3.714, 22.652], [8.135, 0.192, 16.661], [5.371, 8.206, 15.517], [5.54, 5.466, 20.694], [3.011, 5.461, 20.889], [2.685, 0.21, 22.7], [4.239, 0.204, 19.06], [6.789, 1.961, 22.278], [0.034, 5.517, 18.483], [8.262, 5.462, 20.889], [6.79, 8.96, 22.278], [5.329, 2.512, 12.459], [4.332, 3.744, 18.94], [5.572, 6.803, 14.22], [7.934, 7.21, 22.701], [5.494, 3.714, 22.649], [5.538, 1.964, 20.692], [3.227, 3.579, 16.895], [1.54, 8.959, 22.279], [9.457, 0.188, 19.013], [9.969, 3.598, 19.001], [1.54, 5.46, 22.28], [4.126, 7.212, 21.178], [9.611, 7.242, 19.152], [1.942, 10.389, 15.609], [1.539, 1.961, 22.277], [0.244, 0.214, 22.651], [1.483, 10.364, 18.476], [9.377, 3.712, 21.177], [9.376, 7.213, 21.178], [0.243, 7.216, 22.654], [0.289, 1.965, 20.694], [8.071, 6.134, 15.075], [9.079, 5.46, 17.304], [0.034, 8.938, 18.539], [5.317, 5.603, 18.42], [3.012, 8.96, 20.889], [0.397, 6.896, 15.216], [7.949, 4.116, 16.403], [7.935, 0.21, 22.7], [4.108, 4.491, 13.691], [3.514, 2.533, 13.37], [6.721, 4.135, 18.172], [2.684, 7.208, 22.702], [3.011, 1.963, 20.888], [6.044, 7.389, 17.33], [8.261, 8.962, 20.889], [3.02, 0.403, 17.317], [2.686, 3.711, 22.703], [2.062, 2.264, 17.888], [9.375, 0.212, 21.176], [4.529, 1.912, 16.99], [5.916, 2.142, 18.402], [1.317, 7.417, 17.888], [4.125, 0.212, 21.176], [5.493, 0.216, 22.65], [0.291, 5.466, 20.695], [8.262, 1.963, 20.888], [5.493, 7.215, 22.653], [5.392, 8.995, 18.578], [0.29, 8.965, 20.693], [4.337, 7.257, 19.157], [4.213, 9.265, 16.941], [6.79, 5.46, 22.279], [5.54, 8.965, 20.694], [6.699, 0.024, 18.185], [5.141, 0.382, 10.868], [7.936, 3.71, 22.702], [0.285, 1.767, 18.6], [6.012, 4.968, 13.498], [8.757, 0.56, 14.712], [9.067, 7.811, 14.961], [7.5, 2.112, 17.034], [6.981, 9.34, 15.532], [10.366, 1.753, 14.757], [2.174, 6.743, 16.166], [9.34, 3.415, 15.119], [6.302, 4.146, 15.328], [2.597, 2.896, 15.175], [9.372, 8.947, 16.831], [4.107, 5.428, 16.847]]}, "structure_after_r2SCAN": {"cell_angstrom": [10.5, 10.5, 28.0], "elements": "O Si Si O O Si Si O O Si O O Si O O O O O Si O O O O O O O O O Si O O Si O O O Si Si O O O Si O O O Si O O Si O O Si Si Si O Si O O O O Si O O Si Si Si O Si Si O O O O O O Hf O Hf Hf O O O O Hf Hf O Hf O O O O O O Hf Hf O O Hf Hf O O Hf O O Hf Hf O O O O Hf Hf O O Hf O O Hf O O O O O Hf O O Hf O Hf O Hf O O O O Hf O O O Hf O O O O Hf Po O Po O O Po Po O O O O O", "tags": "011101000001011010001111010101010000000011110111101000111001010111011001112211222121221112221211221122122221111211211122121212111222221211221121111111111111", "positions_angstrom": [[0.079, 10.281, 7.649], [5.889, 1.677, 11.168], [6.73, 6.548, 9.956], [0.972, 3.56, 9.799], [1.404, 2.57, 7.446], [6.924, 3.569, 9.02], [5.028, 10.358, 7.014], [2.867, 2.865, 5.335], [10.083, 4.404, 7.669], [9.795, 4.608, 6.058], [2.537, 8.238, 8.418], [8.38, 3.232, 9.663], [1.362, 2.436, 5.824], [9.308, 9.075, 11.873], [3.446, 0.418, 13.765], [9.0, 10.304, 5.49], [6.097, 7.802, 9.202], [5.268, 10.115, 8.593], [1.043, 3.939, 8.245], [8.203, 4.44, 5.706], [8.786, 9.155, 9.254], [5.698, 6.269, 11.27], [9.871, 2.737, 11.801], [0.841, 8.925, 10.236], [4.459, 1.349, 6.71], [1.19, 9.795, 12.86], [0.972, 0.906, 5.434], [4.204, 8.402, 10.651], [0.024, 10.211, 6.012], [0.974, 4.781, 12.112], [4.045, 9.175, 6.481], [2.367, 9.772, 14.043], [6.815, 3.069, 7.49], [0.403, 8.743, 5.491], [2.076, 5.134, 7.851], [9.358, 0.05, 8.702], [3.682, 5.298, 8.072], [0.218, 3.483, 5.297], [10.279, 6.094, 5.608], [7.656, 1.917, 5.371], [4.195, 6.786, 10.788], [0.624, 7.336, 12.39], [8.162, 6.998, 10.628], [1.958, 2.337, 11.93], [0.621, 7.326, 6.231], [3.908, 5.653, 9.63], [3.112, 8.358, 14.306], [5.454, 9.353, 10.052], [6.833, 9.272, 11.036], [2.228, 7.192, 6.02], [0.419, 8.839, 11.804], [4.264, 2.882, 6.182], [7.805, 0.562, 6.236], [8.265, 0.832, 7.781], [8.823, 2.105, 10.716], [5.837, 2.793, 9.943], [6.798, 5.185, 9.098], [6.435, 10.212, 6.231], [4.238, 3.925, 7.439], [1.479, 6.213, 11.596], [4.31, 6.599, 7.319], [1.176, 6.434, 10.017], [3.308, 7.849, 7.029], [0.844, 3.343, 11.381], [1.147, 7.776, 9.089], [9.717, 0.978, 9.967], [7.058, 3.302, 5.919], [8.248, 8.639, 10.689], [3.044, 6.464, 11.877], [5.545, 3.432, 5.302], [0.199, 7.421, 7.815], [7.522, 1.512, 11.454], [9.536, 1.033, 16.566], [1.03, 4.638, 16.957], [3.549, 3.308, 20.984], [-0.333, 3.311, 22.458], [7.621, -0.23, 16.53], [4.882, 7.959, 15.322], [4.964, 5.063, 20.501], [2.434, 5.058, 20.696], [2.108, -0.193, 22.506], [3.733, -0.149, 18.89], [6.212, 1.557, 22.084], [-0.553, 5.131, 18.273], [7.686, 5.058, 20.696], [6.213, 8.556, 22.084], [5.265, 2.385, 12.494], [3.782, 3.367, 18.766], [5.271, 6.559, 14.115], [7.358, 6.806, 22.508], [4.918, 3.311, 22.456], [4.961, 1.561, 20.499], [2.699, 3.233, 16.778], [0.964, 8.556, 22.086], [8.886, -0.209, 18.796], [9.392, 3.214, 18.79], [0.963, 5.057, 22.086], [3.55, 6.808, 20.985], [9.015, 6.836, 18.942], [1.548, 10.184, 15.427], [0.963, 1.557, 22.084], [-0.333, -0.189, 22.457], [0.915, 10.0, 18.293], [8.8, 3.308, 20.984], [8.799, 6.81, 20.984], [-0.334, 6.812, 22.46], [-0.288, 1.562, 20.5], [7.861, 5.916, 14.57], [8.546, 5.058, 17.023], [-0.517, 8.539, 18.365], [4.846, 5.22, 18.234], [2.436, 8.557, 20.696], [0.043, 6.673, 15.086], [7.448, 3.577, 16.304], [7.358, -0.193, 22.507], [3.844, 4.34, 13.433], [3.352, 2.361, 13.275], [6.202, 3.676, 18.078], [2.108, 6.805, 22.509], [2.435, 1.56, 20.695], [5.56, 7.042, 17.182], [7.685, 8.558, 20.696], [2.499, 0.039, 17.194], [2.109, 3.307, 22.51], [1.489, 1.902, 17.675], [8.799, -0.191, 20.983], [3.988, 1.534, 16.836], [5.35, 1.694, 18.269], [0.825, 7.061, 17.808], [3.548, -0.191, 20.983], [4.916, -0.188, 22.457], [-0.286, 5.062, 20.502], [7.685, 1.559, 20.694], [4.916, 6.811, 22.46], [4.85, 8.572, 18.407], [-0.287, 8.561, 20.5], [3.794, 6.829, 18.967], [3.579, 8.799, 16.842], [6.214, 5.057, 22.086], [4.964, 8.561, 20.501], [6.165, -0.402, 18.046], [5.072, 0.345, 10.87], [7.359, 3.307, 22.508], [-0.262, 1.372, 18.411], [5.764, 4.774, 13.371], [8.391, 0.032, 14.53], [8.785, 7.578, 14.633], [6.93, 1.66, 16.876], [6.444, 9.11, 15.383], [9.829, 1.362, 14.549], [1.738, 6.432, 16.133], [8.673, 2.941, 14.819], [5.874, 3.977, 15.257], [2.285, 2.749, 14.959], [8.898, 8.562, 16.627], [3.594, 5.077, 16.698]]}, "run_times": ["melt and quench of 2 cells with the learned potential PET-MAD, 64 runs (156 atoms): 1,996 to 5,693 s each on 4 vCPUs (AMD EPYC, Intel Xeon).", "r²SCAN relaxation, 128 runs (156 atoms): 351 to 2,498 s each on 16 vCPUs (AMD EPYC, Intel Xeon).", "HSE06 single point, 4 runs (156 atoms): 860 to 1,402 s each on 16 vCPUs (AMD EPYC, Intel Xeon)."]}